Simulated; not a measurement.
{"formula": "Sr2MgUO6", "space_group": "P2_1/c", "property": "doping limits", "method": {"name": "r²SCAN supercells of the charged native defects, at one k-point, corrected for their size, and set against HSE06's band edges", "program": "VASP 6.6.1, with our DFT code for the band edges and the permittivity, and pydefect 0.10.1 for the correction", "known_error": "Where two crystals' limits differed by 0.75 eV or more, the one with the lower value had reached the higher measured carrier density in 26 of 26 p-type pairs, mostly against three oxides, and 36 of 47 n-type ones, and in wide gaps the limits can be too hopeful by 0.7 eV or more."}, "notes": ["The limits are from vacancies of Sr, Mg, U and O; the vacancy of a whole UO₆ ion; interstitial Sr, Mg, U and O; the antisites O on Sr, O on Mg, O on U, Sr on O, Mg on O, U on O, U on Sr, U on Mg, Sr on U and Mg on U. Net charges are in brackets, with any spin. With its electrons paired, each is taken at its usual charges, or, if it has none, at growing charges of both signs, up to one that is too great for it, and beyond 4 only as far as its ions' full charges lead. Unpaired electrons are tried where one of those states has a level for them. A listed state needn't be the defect's stable one anywhere in the gap, and at a high charge may include carriers that the host traps beside it. No molecular ion was calculated as an interstitial. The supercell has 80 atoms, and its images lie 11.6 Å apart. There, at one mean-value k-point, away from Γ, VASP relaxed 137 defect structures with PBEsol, and then, with r²SCAN, each defect's best at each charge that it held. A relaxation stops, often at its first step in the second functional, once it is predicted to gain under 4 meV more in the first or 8 meV in the second, and that gain is counted. One that runs out of steps may have up to 50 meV left. The size correction (after Kumagai and Oba) uses a static permittivity of 13.3 to 14.7 by axis.", "A limit is the Fermi level at which the first of these native defects costs nothing, and says nothing of whether a dopant dissolves or is shallow.", "The remaining notes are on the crystal's structure and ground state.", "Where empty 5f levels set the gap, that in r²SCAN can be far narrower than a hybrid functional's, and we haven't tested it against measurement.", "With spin–orbit coupling a gap in r²SCAN is usually too narrow, so it needn't be nearer the real one than the gap without."], "caution": "Some of these results are doubtful; see the notes after them.", "structure": {"cell": {"a": 5.789, "b": 5.823, "c": 10.009, "beta": 125.16}, "sites": [["Sr", "4e", 0.2412, 0.0332, 0.7487], ["Mg", "2a", 0, 0, 0], ["U", "2d", 0.5, 0, 0.5], ["O", "4e", 0.1779, 0.2122, 0.462], ["O", "4e", 0.2468, 0.7167, 0.4592], ["O", "4e", 0.3268, 0.0186, 0.2518]], "relaxed_in": "r²SCAN", "starting_structure": "a calculated one from the Materials Project"}, "values": {"host_band_gap_eV": 4.04, "p_type_limit_above_valence_band_eV": 1.32, "n_type_limit_below_conduction_band_eV": 0.07, "growth_for_these_limits": "the best for each doping", "are_only_lower_bounds": true}, "ground_state": {"method": "r²SCAN", "program": "our DFT code", "energy_above_hull_meV_per_atom": 9, "magnetic_order": "none"}, "notes_on_the_results": {"notes": ["Aligned by the mean electrostatic potential, HSE06's valence-band top lies 0.78 eV below r²SCAN's, and its conduction-band bottom 0.87 eV above r²SCAN's, whose gap is 2.38 eV with the supercell's settings. These values leave out spin–orbit coupling, which narrows the ground state's gap by 0.29 eV. HSE06 can make a gap this wide too narrow, and both limits too hopeful. In our tests the limits were up to 0.7 eV too hopeful in main-group oxides and nitrides, and the gaps fell shortest in salts, while those of titanates and a tantalate were about right. The chemical potentials are bounded by the crystal's competing phases, calculated in our DFT code with r²SCAN at 0 K, and by O₂ at 1000 K and 1 bar, with free energies from CODATA and the NIST-JANAF tables. Any lower form of its own formula is ignored. These energies put the crystal 9 meV per atom above its competing phases of other formulas, which is within the functional's error, so it is taken as level with them, which narrows the chemical potentials' range or fixes them.", "p-type limit: 1.32 eV, counted from the valence-band top into the gap. With the Fermi level there, U on Mg (4+) costs nothing. This is with chemical potentials, counted from the elements at 0 K, of −5.17 eV for Sr, −4.85 eV for Mg, −11.38 eV for U and −1.10 eV for O, in equilibrium with O₂ gas at 1000 K and 1 bar, solid MgO from the Materials Project, solid Sr₂UO₅ from the Materials Project and solid Sr₃UO₆ from the Materials Project.", "In that growth, with the Fermi level at the valence-band top, the formation energies, in the order in which the donors would pin it, are −5.30 eV for U on Mg (4+), −3.86 eV for U on Mg (3+, spin 1/2), −1.42 eV for the O vacancy (2+), −2.83 eV for U on Sr (4+), −4.03 eV for the UO₆ vacancy (6+), −1.77 eV for U on Sr (3+, spin 1/2), −0.47 eV for Mg on O (4+), −0.18 eV for interstitial Mg (2+), 0.61 eV for Sr on O (4+), 1.67 eV for interstitial U (6+), 2.02 eV for interstitial U (5+, spin 1/2), 1.50 eV for Mg on O (3+, spin 1/2), 4.27 eV for U on O (6+, spin 1), 0.87 eV for the O vacancy (+, spin 1/2), 2.73 eV for Sr on O (3+, spin 1/2), 1.98 eV for interstitial Sr (2+), 5.34 eV for U on O (5+, spin 3/2), 7.30 eV for U on O (4+, spin 1), 4.32 eV for Mg on O (2+, spin 1), 4.72 eV for O on Mg (2+), 2.40 eV for interstitial Mg (+, spin 1/2), 4.92 eV for O on Sr (+, spin 1/2), 12.57 eV for O on U (2+) and 8.39 eV for O on U (+, spin 3/2). Where a defect costs more at a greater charge, by these energies it never takes that charge with the Fermi level in the gap. For a lower form of interstitial U (6+), Sr on O (2+), U on O (8+) and U on O (7+) there is only a rough estimate from PBEsol, by which each would pin the Fermi level later. U on Mg (4+) has 6 O at 2.06 Å, where Mg had 6 O at 2.11 Å.", "n-type limit: 0.07 eV, counted from the conduction-band bottom into the gap. With the Fermi level there, the Sr vacancy (2−) costs nothing. By HSE06's edges that is too near the edge to tell whether n-type doping is hindered. This is with chemical potentials, counted from the elements at 0 K, of −3.65 eV for Sr, −3.33 eV for Mg, −6.82 eV for U and −2.62 eV for O, in equilibrium with solid MgO from the Materials Project, solid Sr₂UO₅ from the Materials Project, solid Sr₃UO₆ from the Materials Project and solid Sr₅U₅O₁₈ from the Materials Project.", "In that growth, with the Fermi level at the conduction-band bottom, the formation energies, in the order in which the acceptors would pin it, are −0.14 eV for the Sr vacancy (2−), −0.03 eV for Mg on U (4−), 0.22 eV for the Mg vacancy (2−), 1.70 eV for Mg on U (3−, spin 1/2), 3.57 eV for the U vacancy (6−), 2.54 eV for Sr on U (4−), 2.59 eV for O on Sr (4−), 4.72 eV for the U vacancy (5−, spin 1/2), 1.94 eV for interstitial O (2−), 7.41 eV for O on U (6−), 4.05 eV for Sr on U (3−, spin 1/2), 4.12 eV for O on Sr (3−, spin 1/2), 7.75 eV for O on U (5−, spin 1/2), 3.26 eV for O on Sr (2−), 6.70 eV for O on Mg (4−), 3.83 eV for O on Mg (2−), 6.02 eV for O on Mg (3−, spin 1/2), 8.59 eV for O on U (4−), 2.93 eV for interstitial O (−, spin 1/2), 9.64 eV for O on U (3−, spin 1/2), 3.53 eV for the Sr vacancy (−, spin 1/2), 3.80 eV for the Mg vacancy (−, spin 1/2), 5.67 eV for O on Sr (−, spin 1/2), 11.43 eV for O on U (2−, spin 1), 6.25 eV for O on Mg (−, spin 1/2) and 13.40 eV for O on U (−, spin 3/2). Where a defect costs more at a greater charge, by these energies it never takes that charge with the Fermi level in the gap. Around the Sr vacancy (2−), its 8 nearest O (at first 2.52 to 2.91 Å away) move about 0.2 Å outwards.", "O on Sr (2+), O on Mg (4+), O on Mg (+), O on Mg (3+), O on U (4+) and O on U (3+) are left out, since each doesn't hold that charge here, and takes electrons from the valence band or from distant atoms. Interstitial Sr (+), Mg on O (+), U on O (2+), O on U (8−), O on U (7−), Sr on O (2−), Mg on O (2−), U on O (2−) and U on O (−) are left out, since each doesn't hold that charge here, and gives electrons to the conduction band or to distant atoms. U on O (3+), Sr on O (−) and Mg on O (−) are left out, since each gave no energy, so a limit may in truth lie deeper in the gap. Whether a defect holds a charge was tested only in PBEsol or r²SCAN, so a state that is left out might be held with the Fermi level between r²SCAN's band edge and HSE06's. The n-type limit lies beyond r²SCAN's own band edge, so such a state could pin the Fermi level sooner. One of the runs for each of Sr on O (2+), U on O (2+), U on O (4+, spin 1), U on O (6+, spin 1), U on O (8+), O on Mg (4−), O on U (6−), O on U (8−) and U on O (2−) gave no usable energy, so a cheaper form may have been missed. A hole or an electron in a wide orbital that is made of a band's own states is taken to move with that band's edge from r²SCAN to HSE06. The formation energies above include that change, which is 0.78 eV for O on Sr (+, spin 1/2), 3.13 eV for O on U (2+), 0.78 eV for the Sr vacancy (−, spin 1/2) and 0.78 eV for the Mg vacancy (−, spin 1/2).", "A self-trapped electron in the perfect crystal, which isn't counted here, costs nothing with the Fermi level 0.83 eV below the conduction-band bottom, so by this method it pins the Fermi level there first."]}, "run_times": {"this_property": ["Our DFT code, r²SCAN single point (20 atoms, 36 k-points): 13 s on 4 vCPUs (AMD EPYC).", "Our DFT code, HSE06 single point with band energies (20 atoms, 36 k-points, bands at 5 k-points): 2.4 min on 16 vCPUs (AMD EPYC).", "Our DFT code, r²SCAN single point with band energies (20 atoms, 64 k-points, bands at 4 k-points): 20 s on 4 vCPUs (Intel Xeon 6975P-C).", "Our DFT code, r²SCAN DFPT Γ-point phonons, permittivity and Born charges with their ground state (20 atoms, 60 k-points, 96-point k-mesh for the field's response in a reduced basis): 82 min on 4 vCPUs (Intel Xeon Platinum 8259CL).", "pydefect, finite-size charge corrections, 179 runs: 2 to 4 s each on 4 vCPUs, summing to 6.4 min.", "Its runs, timed or not, include those on the perfect crystal, and any on an element, but not those behind its hull of competing phases."]}}